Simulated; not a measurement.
{"formula": "Ca2MgZn2", "space_group": "Cmmm", "property": "electric field gradients and quadrupole couplings", "method": {"name": "r²SCAN", "program": "dft", "known_error": "In our tests on 74 crystals, 83 quadrupole couplings of various elements lay typically 10% from the measured ones, and within 25% four times in five, though small ones can be far off."}, "notes": ["The gradients are for atoms at rest. Vzz is the tensor's principal value of largest size. A coupling is the size of eQVzz/h, for the isotope's tabulated quadrupole moment Q (Stone, IAEA, INDC(NDS)-0833, 2021)."], "caution": "Some of these results are doubtful; see the notes after them.", "structure": {"cell": {"a": 4.302, "b": 14.743, "c": 4.016}, "sites": [["Ca", "4i", 0, 0.1318, 0], ["Mg", "2c", 0.5, 0, 0.5], ["Zn", "4j", 0, 0.2987, 0.5]], "relaxed_in": "r²SCAN", "starting_structure": "a calculated one from the Alexandria database"}, "values": {"sites": {"Ca": {"Vzz_1e21_V_per_m2": 0.66, "asymmetry": 0.73, "isotope": "43Ca", "quadrupole_coupling_size_MHz": 0.654, "highest_NQR_line_MHz": 0.132}, "Mg": {"Vzz_1e21_V_per_m2": -1.51, "asymmetry": 0.25, "isotope": "25Mg", "quadrupole_coupling_size_MHz": 7.25, "highest_NQR_line_MHz": 2.15}, "Zn": {"Vzz_1e21_V_per_m2": 5.12, "asymmetry": 0.19, "Vzz_axis": "along c", "isotope": "67Zn", "quadrupole_coupling_size_MHz": 15.1, "highest_NQR_line_MHz": 4.5}}}, "ground_state": {"method": "r²SCAN", "program": "dft", "energy_above_hull_meV_per_atom": 22, "magnetic_order": "none"}, "notes_on_the_results": {"notes": ["At Ca and Mg, a coarser mesh of k-points may change the gradient by up to a quarter, or by 0.04 × 10²¹ V/m² where it is small.", "The remaining notes are on the crystal's structure and ground state.", "Another structure of this formula, one from Alexandria in space group Immm, lies 10 meV per atom below the crystal."]}, "run_times": {"this_property": ["r²SCAN single point with electric field gradients (5 atoms, 3,234 k-points): 13 s on 16 vCPUs (AMD EPYC).", "r²SCAN single point with electric field gradients (5 atoms, 1,500 k-points): 25 s on 4 vCPUs (AMD EPYC).", "Together these used 5.1 vCPU-minutes."]}}